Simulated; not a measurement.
{"formula": "La6Sb5As", "space_group": "C2/m", "property": "plasma frequency and Fermi velocity", "method": {"name": "r²SCAN+rVV10", "program": "The DFT code and BoltzTraP2 26.3.1", "known_error": "In our tests on 28 metals, its plasma frequencies missed the measured ones by 13% in the median and were mostly too high, most of all in the magnets Fe and FeSn, at 1.7 and 2.6 times the measured."}, "notes": ["BoltzTraP2 interpolated the bands from 1106 irreducible k-points. The sums over the Fermi surface are at 300 K, without spin–orbit coupling. The plasma frequency is Drude's, unscreened. All electrons are taken to have one mean free path λ, which isn't calculated. Correlations that make electrons heavier are left out."], "caution": "Some of these results are doubtful; see the notes after them.", "values": {"plasma_frequency_eV": 0.93, "rms_fermi_velocity_1e5_m_per_s": 3.96, "resistivity_times_mean_free_path_1e-16_ohm_m2": 235}, "structure": {"cell": {"a": 7.931, "b": 13.729, "c": 7.927, "beta": 109.47}, "sites": [["La", "4i", 0.258, 0, 0.7458], ["La", "8j", 0.2435, 0.3379, 0.7444], ["Sb", "2a", 0, 0, 0], ["Sb", "4g", 0, 0.3304, 0], ["Sb", "4h", 0, 0.1662, 0.5], ["As", "2d", 0, 0.5, 0.5]], "relaxed_in": "r²SCAN+rVV10", "starting_structure": "a calculated one from the Alexandria database"}, "ground_state": {"method": "r²SCAN+rVV10", "program": "dft", "energy_above_hull_meV_per_atom": 13, "magnetic_order": "none"}, "notes_on_the_results": {"notes": ["On their own k-mesh, these sums have 0.072 states per eV and atom at the Fermi level.", "The resistivity times λ is 236 × 10⁻¹⁶ Ω m² at 3° from [101] and 234 across that direction, with a harmonic mean of 235.", "In this method it has few carriers, whose number rests on a slight overlap of the bands, so these figures are only rough.", "The remaining notes are on the crystal's structure and ground state.", "The ground state's bands, in r²SCAN+rVV10, touch or overlap only slightly, and that functional can close a real gap.", "Spin–orbit coupling takes the ground state's density of states at the Fermi level from 0.07 to 0.09 per eV per atom."]}, "run_times": {"this_property": ["r²SCAN+rVV10 single point with band energies, 7 runs (12 atoms, 5×5×5 k-mesh): from 22 s (bands at 64 k-points) to 93 s (bands at 1,106 k-points) on 16 vCPUs (AMD EPYC), summing to 5.2 min.", "BoltzTraP2, band interpolation and Boltzmann transport, 4 runs (12 atoms): from 2 s (6 bands, 159 irreducible k-points) to 7 s (6 bands, 1,106 irreducible k-points) on 4 vCPUs (AMD EPYC), summing to 16 s.", "Together these used 84 vCPU-minutes."]}}